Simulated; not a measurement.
{"film": "Ni2Al3", "face": "Ni₂Al₃(10-11)", "precursor": "NiCl2", "co_reactants": ["Al(N(CH3)2)3", "H2"], "about": "A calculated cycle of thermal atomic layer deposition (ALD), in growth on one face of the film itself, so it says nothing of nucleation on another material. Its values are calculated, and use a measurement only where they say so. The precursor and the process may never have been tried, and volatility wasn't calculated. * marks an adsorbed species, (g) a gas and (s) a solid. Formulas show which atoms are joined, and no multiple bonds.", "caveat": "In rev-vdW-DF2's tests of this slab with Cl, CO and an adatom, a finer k-mesh than the energies' moved an energy of adsorption by up to 0.01 eV (0.9%), a wider cell (where the site was the same) by 0.01 eV (0.9%), and more held layers by 0.04 eV (2.9%), where the percentages are of those energies' mean size.", "series": ["Thermal ALD on Ni₂Al₃(10-11) with Al(N(CH3)2)3 and then H2, in which the metal's precursor changes", "Thermal ALD on Ni₂Al₃(10-11) from NiCl2, in which the co-reactant changes", "Thermal ALD from NiCl2 and Al(N(CH3)2)3 and then H2, in which the film or its face changes"], "conditions": "NiCl2 at 10 Pa for 2 s, then Al(N(CH3)2)3 at 100 Pa for 10 s, then H2 at 100 Pa for 10 s, each followed by 5 s in vacuum. Single NiCl2 units are in equilibrium with larger molecules, which are taken to land as such units with no barrier. Single Al(N(CH3)2)3 units are in equilibrium with larger molecules, which are taken to land as such units with no barrier.", "method": {"slab": "The slab was cut from the crystal at rev-vdW-DF2's lattice (a = 4.023, c = 4.895 Å), and is 8.5 Å thick, with its lowest 56% of atoms held and Al outermost. In rev-vdW-DF2 it had the lowest surface energy of 27 endings of 9 low-index faces that aren't polar, each in its smallest cell, at chemical potentials midway between those of the film's equilibria with its two neighbouring solids.", "dft": "Plane-wave PAW DFT in our DFT code. Each adsorbed fragment and each step was calculated alone on a slab about 11 to 14 Å wide. Learned potentials proposed poses and paths, and rev-vdW-DF2 gave the structures and the adsorbates' harmonic vibrations. r²SCAN+rVV10, optB88-vdW and RPBE are single points on those. optB88-vdW is close kin to rev-vdW-DF2, so their agreement shows little. RPBE has no dispersion, and can leave a molecule unbound on those structures, which acts as a false barrier to its landing, so its kinetics means little for bulky precursors.", "network": "The steps were listed by rule: the loss of each ligand, the scissions of small fragments, chosen transfers of H and of ligands, and the ways to volatile products. A step outside that list may be faster. A metal complex or silane that any of our cycles doses is taken only in the pose in which it lands, even where a step makes it on the face. Some have a form that is lower by 0.2 to about 2 eV, so such a step can be far too slow. A larger ligand breaks down only by the one or two routes that a rough search with the learned potential PET-MAD found easiest, and takes H in one order. That choice matters: for one Ru precursor, adding other cycles' carbon fragments cut the growth 7 to 600 times, and the precursor's own deposition thousands of times. The co-reactant by itself runs on all this cycle's steps, which depend on the precursor's ligands, so its own deposit, and whether growth counts as self-limited, can differ greatly between cycles on one face.", "rates": "Harmonic transition-state theory, on the adsorbates' own modes less a saddle's lowest, with those under 50 cm⁻¹ raised to that, and ideal gases with their full entropy. There's no tunnelling, and equivalent paths count once. Diffusion and a molecule's landing in its adsorbed state are assumed to have no barrier. An atom joins or leaves a solid, with no barrier, as a bare adatom. On a flat face a lone one usually lies well above the solid, so the last ligand may leave more easily at a real step or island. A metal atom can also do so with one of the face's O, as at a kink, and in a further run with one halogen. Either can give etching, which may or may not be real. Where DFT's layers of a compound film's own elements, or of Al or Zn, gather into islands, atoms also pass straight between those and the solids, which can speed etching as well as growth, though a step's values are a lone adatom's. Other atoms first have to leave theirs.", "simulation": "Our own mean-field rate equations, with 15 sites a nm² and nothing fitted to measurements, ran from the clean face for up to 100 cycles. Residues can go on building up for thousands, so even a growth that isn't marked as still changing may later fall, or stop. By-products never return, one with a metal, Si or B but no C or H leaves no faster than its vapour pressure in that functional allows (where it isn't also a reactant, and the calculated solids and 100 Pa of O2 can make it up; RPBE's is often many powers of ten above the others', and can give false etching), and the face keeps its structure. In a cycle, residues stay on top and block the face, and a solid that their chemical potentials favour is only noted. The precursor was also run by itself, on the steps that all its cycles on this face share, and once more with its metal's carbides, nitrides, oxides and phosphides free to grow and one atomic layer of the film within reach. Any carbon of its own can also become graphite, with no barrier, in a third such run, and in no other. In those three its own O, and its N except on a nitride, are crowded as its other fragments are. No other solid has a surface of its own, so the model can miss the growth of an oxide that ends a real window. The cycles ended sooner only where they repeated exactly, or were very slow to integrate. Any others are marked as still changing if their deposit varied by over 5% plus 0.005 atoms a nm² in the last 30, unless they swing. A swing's mean can depend on the time steps. The metal and each calculated compound of the film's two elements can grow, with no barrier to nucleation or to mixing, though a bare metal atom reaches a compound only through its pure solid, and one atomic layer of the earlier film can react in each cycle, or in the whole of a reactant's run by itself. Many windows rest on that depth. Bare foreign adatoms that are under 1e-20 a site name no solid, unless the face also holds islands of them, or bare carbon chains.", "crowding": "A fragment's binding weakens as in DFT's layers of it, or of one with the same two or more atoms other than H, and steeply beyond the densest, which a small cell can make too sharp for a large ligand. Any other, and NH3, is raised by the layer's spreading pressure times its van der Waals footprint, and if it's volatile by at most its binding. Any attraction in DFT's layers is left out, unless single atoms gather into islands. A gas with a calculated vapour pressure counts as volatile above 1e-4 Pa, a sharp switch that can itself start or stop the growth. Only this cycle's own layers lend their curves, so another cycle on this face may crowd the same fragment differently. A molecule that may lie on top of the layer takes almost no room, so one that evaporates slowly can pile up past a layer. A metal complex's saddle is raised as its reactants are, and any other by the mean of its two sides. There are no hydrogen bonds between unlike species, so NH3 and H2O are hindered too much. In 5678 of our rev-vdW-DF2 calculations of a fragment or a saddle in a layer of another, made after this rule was chosen, the mean rise was 0.52 eV, and 0.80 eV by this rule, whose mean error was 0.50 eV (77% of the rises' mean size). 40% of those layers were of O, CO, Cl or F, and 75% on pure metals. A full layer can jam, since a step's products need their whole size in it, which can give a false lack of growth. Growth can be very sensitive to those sizes: making one residue 7% smaller cut one cycle's a hundredfold, and giving fragments that differ only in H their own sizes, in place of one, moved some onsets by over 200 K, in several functionals alike. The model also assumes that H crowds only H, that bare metal atoms crowd only each other, that a co-reactant's own O, N, halogen, Si, B, Al or Zn species crowd only each other (but for O beside a halide or oxide precursor), and that all the rest crowd each other. In DFT's layers those groups do crowd each other. The assumption stands in for a real layer's defects and for reactions on top of it, so the groups' amounts can add up to more than a real face holds. One further run has a single group. Where a layer was calculated in two cells, and its lone fragment binds more strongly in the wider one than in the narrower, that gain is left out, as is any smaller repulsion."}, "checks_against_measurements": ["This model missed our pass mark against published processes (70% of each outcome right, and temperatures within 50 K, better than guessing their median and 75% in order). So did an earlier version, whose cases guided its changes. It ran at its own doses, on flat faces, and is fitted to no case, but wasn't built blind to any. Growth counted, self-limited or not, at any temperature that the paper tried, unless one foreign solid stayed favoured. The figures are rev-vdW-DF2's. Its new cases are too few for a pass. Of 6 processes that grew the metal, it grew it in 3, but all of those are just old cases with one more dose. In 6 that grew an oxide or a nitride, it grew no metal, but nothing else either. For 7 precursors, its temperatures of decomposition were a mean 219 K from the published ones (42% of the absolute temperature; +162 K with its sign), or 120 K (23%; +40 K) if their carbon can become graphite, against 85 K for guessing their median. Many of the published ones are only upper bounds, and one is disputed. On the old cases, which are no test of the changes, it grew the metal in 19 of the 24 that did (RPBE in 4, and rev-vdW-DF2 in 2 if every adsorbate crowds every other), and wrongly in 3 of the 11 that didn't. It was off by 78 K (16%; +58 K) in 18 lowest reported temperatures of growth, against 47 K for guessing, and by 267 K (50%; +255 K) in 8 of decomposition, or 126 K (24%; +37 K) with graphite, against 86 K. Temperatures outside 50 to 650 °C count as those ends, and without graphite 9 of the 15 precursors didn't decompose below 650 °C. Most of the processes that grew the metal burn the ligands of Ru, Rh or Ir, and none confirms the model's growth from a chloride, or of a silicide or an aluminide.", "The model also missed our pass mark on published processes for Co, Cu, Ni, Pt, W and four nitrides, with no silicide or aluminide among them. They were listed beforehand, but the model was then changed after runs on closely related cycles, and a few weren't calculated. In rev-vdW-DF2 it grew the metal in 13 of 15 that did (7 if every adsorbate crowds every other, and 4 in RPBE), though two of those were only a Cu precursor's own decomposition. The count stayed at 13 until more of nitrogen's steps were added, which made it 14, but that came after these results had been seen, so the gain is no test. It grew the metal in just 2 of 12 more that had been set aside as poorer tests. It grew a conducting nitride in 2 of 10 that did, and only from 450 °C. Of 28 that gave an oxide, another nitride or nothing, it wrongly grew the conductor in 11 (4 with that crowding), and nothing in 14. With O₂ or O₃ as the only co-reactant, all 12 processes of Co, Cu, Ni and W really gave oxides, but it gave the metal in 7. It was off by a mean 122 K (23% of the absolute temperature; +89 K with its sign) in 11 lowest reported temperatures of growth, most of all on the nitrides, against 79 K for guessing their median. In 11 temperatures of decomposition, many only bounds and none on Cu or Ni, it was off by 264 K (51%; +264 K), or 135 K (26%; +84 K) with graphite, against 66 K. Those figures count as 650 °C the 2 that didn't grow below that, and the 7 that didn't decompose (1 with graphite).", "Against the tabulated enthalpies of 26 whole reactions of 12 precursors (halides, carbonyls and RuO₄), for each molecule of precursor, the mean absolute error was 1.57 eV (47% of the mean size) in rev-vdW-DF2, 1.59 (47%) in r²SCAN+rVV10, 1.94 (57%) in optB88-vdW and 1.76 (52%) in RPBE. Every one was too far uphill in every method, so the methods' spread doesn't show this error. VASP repeated three of them in all but RPBE, and was a further 0.05 to 0.36 eV uphill (2% to 13% of the error). In rev-vdW-DF2, 93 differences between them of over 0.3 eV (5.1 on average) were 15% off, and 95% had the right sign. So rev-vdW-DF2 missed our pass mark (0.5 eV and 15%). For 3 that burn two precursors' ligands, the mean absolute error was 5.53 eV (8.9% of the mean size) in rev-vdW-DF2, 4.46 (7.1%) in r²SCAN+rVV10, 5.67 (9.1%) in optB88-vdW and 4.88 (7.8%) in RPBE. So rev-vdW-DF2 missed our pass mark (the same).", "Against 15 barriers of small molecules on Ru, Rh, Ir and NiAl, derived from measurements (three are those of functionals that match molecular beams, one of them RPBE), the mean absolute error was 0.41 eV (46% of the mean size) in rev-vdW-DF2, 0.50 (55%) in r²SCAN+rVV10, 0.35 (39%) in optB88-vdW and 0.16 (18%) in RPBE. On average rev-vdW-DF2 put the 7 from the gas 0.56 eV (77%) too low, the 5 splittings on the surface 0.29 eV (31%) too low and the 3 recombinations 0.28 eV (22%) too high. In rev-vdW-DF2, 29 differences between them of over 0.2 eV (0.87 on average) were 58% off, and 86% had the right sign. So rev-vdW-DF2 missed our pass mark (0.2 eV and 25%, with differences under 50% off and 85% right in sign). RPBE met it. Trends between faces are barely tested. No measured case had a halogen, a precursor or a large ligand, or was on Mo or a silicide.", "Against 9 binding energies of H, O and small molecules on Ru, Rh and Ir, derived from measurements, the mean absolute error was 0.33 eV (29% of the mean size) in rev-vdW-DF2, 0.49 (43%) in r²SCAN+rVV10, 0.33 (29%) in optB88-vdW and 0.29 (25%) in RPBE. In rev-vdW-DF2, all of them were too strong. RPBE's error is mostly that of NH₃ and two alkanes, which it binds too weakly or not at all. In rev-vdW-DF2, 7 differences between them of over 0.2 eV (0.61 on average) were 25% off, and 100% had the right sign. So rev-vdW-DF2 missed our pass mark (0.2 eV and 25%, with differences under 50% off and 85% right in sign). Trends between faces are barely tested. No measured case had a halogen, a precursor or a large ligand, or was on Mo or a compound."], "this_network": {"fragments": 67, "steps": {"with a saddle": 106, "with an estimated top": 3, "dropped, since a fragment of theirs falls apart by itself": 1}, "layers": 16}, "how_steps_are_given": "Each functional's list is the reaction energy and the barrier (electronic, in eV), and log10 of the rate constant per second at 200, 300 and 400 °C. All are for the bare face, and count from reactants that lie apart, so crowding changes them. A rate is the constant times each reactant's coverage, and a landing's is for one site at its dose's pressure. The bonds and the prefactor are rev-vdW-DF2's, and the prefactor goes with the electronic barrier at 300 °C. The lists of fastest steps rank only scissions, chosen transfers and desorption, and not additions or most other reverse steps, which may be faster.", "cycle": {"simulation": "rev-vdW-DF2's at 250 °C", "outcome": "self-limited growth, off the film's composition, with solid C favoured", "its last cycle's balance for each Ni atom, to two figures, without traces but with side reactions, which an endless supply of gas can make huge": "1.1 [Al(N(CH3)2)3]2(g) + 0.077 Al(N(CH3)2)3(g) + 0.23 [NiCl2]2(g) + 0.53 NiCl2(g) → 0.25 Ni3Al(s) + 0.26 Ni(s) + 2 Al(N(CH3)2)2Cl(g) + 2.7 CH3NCH2(g) + 0.054 HCN(g) + 1.4 H2(g)", "doubt": "For its gases to leave at 250 °C, the model's crowding has to weaken their binding: Al(N(CH3)2)2Cl's by at least 1.1 eV. On a real face they may stay, or react in another way.", "route": "One closed route along that cycle's net flows, for one unit of Ni3Al. Others run beside it, so its net reaction needn't be the balance. On balance this route takes up no H2.", "net": {"reaction": "7/2 [Al(N(CH3)2)3]2(g) + 3/2 [NiCl2]2(g) → Ni3Al(s) + 6 Al(N(CH3)2)2Cl(g) + 9 CH3NCH2(g) + 9/2 H2(g)", "electronic energy, and free energy at 200, 300 and 400 °C with each gas at 1 bar, in eV": {"rev-vdW-DF2": [8.47, -4.44, -6.77, -9.08], "r²SCAN+rVV10": [11.36, -1.56, -3.88, -6.2], "optB88-vdW": [9.34, -3.58, -5.9, -8.21], "RPBE": [3.27, -9.64, -11.97, -14.28]}, "agreement": "The functionals agree on the sign at 300 °C, where they differ by up to 8.09 eV, or 113% of its mean size.", "by_other_methods": {"about": "Enthalpy at 298 K, partly from measurement. The gases and the solid's free atoms are in each method, in Gaussians, with rev-vdW-DF2's vibrations. The atoms condense by their elements' measured enthalpies of sublimation (CRC Handbook, 2000), and a compound forms from its elements in rev-vdW-DF2. It has no spin–orbit coupling, whose lowering of a heavy atom would put deposition further downhill. No rate or simulation uses it. Against the tabulated enthalpies of 12 reductions of gaseous halides and oxides by H₂, the mean absolute error was 0.46 eV (20% of the mean size) in ωB97M-V, 0.55 (23%) in ωB97M(2) and 0.35 (15%) in CCSD(T). So ωB97M-V missed our pass mark (0.5 eV and 15%). On the 26 reactions by which the slabs' methods were checked, the mean absolute error was 0.72 eV (21% of the mean size) in ωB97M-V, 0.85 (25%) in ωB97M(2) and 0.32 (9.4%) in CCSD(T). On the 3 that burn ligands, the mean absolute error was 1.68 eV (2.7% of the mean size) in ωB97M-V, 1.68 (2.7%) in ωB97M(2) and 0.32 (2.1%) in CCSD(T) (on the 1 that gave a value). No scored case had Rh or Ir. The double hybrid ωB97M(2) can break down on Ni and Co complexes: it gives 4.0 eV for Ni(CO)4 → Ni + 4 CO, over twice CCSD(T)'s 1.9. No scored case had Co.", "enthalpy_at_25_°C_eV": {"ωB97M-V": 9.64, "ωB97M(2)": 9.9}}}, "doses": [{"dose": "NiCl2", "sum": "3/2 [NiCl2]2(g) → 3 NiCl2*", "steps": [{"step": "[NiCl2]2(g) → 2 NiCl2*", "times": "3/2", "rev-vdW-DF2": [-9.94, 0.0, 3.5, 2.4, 1.1], "r²SCAN+rVV10": [0.0], "optB88-vdW": [-10.05, 0.0, 3.4, 2.2, 0.9], "RPBE": [-8.45, 0.0, 0.0, -1.1, -2.0]}]}, {"dose": "Al(N(CH3)2)3", "sum": "7/2 [Al(N(CH3)2)3]2(g) + 3 NiCl2* → Ni3Al(s) + 6 Al(N(CH3)2)2Cl(g) + 9 CH3NCH2(g) + 9/2 H2(g)", "steps": [{"step": "[Al(N(CH3)2)3]2(g) → 2 Al(N(CH3)2)3*", "times": "7/2", "rev-vdW-DF2": [-4.42, 0.0, 4.7, 4.6, 4.3], "r²SCAN+rVV10": [-4.55, 0.0, 4.7, 4.6, 4.5], "optB88-vdW": [-4.51, 0.0, 4.7, 4.6, 4.5], "RPBE": [-2.29, 0.0, -0.3, -1.7]}, {"step": "Al(N(CH3)2)3* → Al(N(CH3)2)2* + N(CH3)2*", "rev-vdW-DF2": [-0.27, 0.89, 4.2, 5.8, 6.9], "r²SCAN+rVV10": [-0.32, 0.87, 4.5, 6.0, 7.1], "optB88-vdW": [-0.15, 0.94, 3.7, 5.4, 6.5], "RPBE": [-0.21, 0.92, 3.9, 5.5, 6.7], "bonds_at_the_saddle": "Al–N 2.92 Å", "log10_prefactor": 13.6}, {"step": "Al(N(CH3)2)2* → Al(N(CH3)2)* + N(CH3)2*", "rev-vdW-DF2": [-0.12, 0.71, 6.9, 8.1, 9.0], "r²SCAN+rVV10": [-0.09, 0.87, 5.2, 6.7, 7.8], "optB88-vdW": [-0.11, 0.68, 7.1, 8.3, 9.2], "RPBE": [-0.24, 0.73, 6.7, 8.0, 8.8], "bonds_at_the_saddle": "Al–N 2.97 Å", "log10_prefactor": 14.3}, {"step": "Al(N(CH3)2)* → Al* + N(CH3)2*", "rev-vdW-DF2": [-0.52, 0.74, 6.0, 7.3, 8.2], "r²SCAN+rVV10": [-0.48, 0.92, 4.0, 5.7, 6.9], "optB88-vdW": [-0.52, 0.71, 6.3, 7.5, 8.4], "RPBE": [-0.66, 0.69, 6.5, 7.7, 8.6], "bonds_at_the_saddle": "Al–N 2.94 Å", "log10_prefactor": 13.8}, {"step": "NiCl2* → NiCl* + Cl*", "times": "3", "rev-vdW-DF2": [-0.26, 0.12, 11.2, 11.5, 11.6], "r²SCAN+rVV10": [-0.16, 0.2, 10.4, 10.8, 11.0], "optB88-vdW": [-0.26, 0.1, 11.4, 11.6, 11.7], "RPBE": [-0.29, 0.12, 11.3, 11.5, 11.6], "bonds_at_the_saddle": "Ni–Cl 2.96 Å", "log10_prefactor": 12.5}, {"step": "NiCl* → Ni* + Cl*", "times": "3", "rev-vdW-DF2": [0.13, 0.33, 9.1, 9.7, 10.1], "r²SCAN+rVV10": [0.29, 0.45, 7.8, 8.6, 9.2], "optB88-vdW": [0.11, 0.31, 9.3, 9.8, 10.3], "RPBE": [0.12, 0.35, 8.9, 9.5, 10.0], "bonds_at_the_saddle": "Ni–Cl 3.02 Å", "log10_prefactor": 12.6}, {"step": "Al(N(CH3)2)3* + Cl* → Al(N(CH3)2)3Cl*", "times": "6", "rev-vdW-DF2": [0.36, 1.22, 0.9, 2.5], "r²SCAN+rVV10": [0.28, 1.18, -1.0, 1.2, 2.8], "optB88-vdW": [0.38, 1.25, -1.7, 0.7, 2.3], "RPBE": [0.86, 1.43, -1.0, 0.9], "bonds_at_the_saddle": "Al–Cl 2.49 Å", "log10_prefactor": 11.6}, {"step": "Al(N(CH3)2)3Cl* → Al(N(CH3)2)2Cl* + N(CH3)2*", "times": "6", "rev-vdW-DF2": [-0.97, 0.57, 7.9, 8.9], "r²SCAN+rVV10": [-0.93, 0.61, 7.5, 8.5, 9.3], "optB88-vdW": [-0.96, 0.61, 7.5, 8.5, 9.3], "RPBE": [-1.36, 0.53, 8.4, 9.3, 9.9], "bonds_at_the_saddle": "Al–N 2.97 Å", "log10_prefactor": 13.9}, {"step": "Al(N(CH3)2)2Cl* → Al(N(CH3)2)2Cl(g)", "times": "6", "rev-vdW-DF2": [3.38, 3.38, -15.1, -9.0, -4.8], "r²SCAN+rVV10": [3.58, 3.58, -17.2, -10.7, -6.2], "optB88-vdW": [3.48, 3.48, -16.2, -9.9, -5.5], "RPBE": [1.9, 1.9, 0.6, 4.0, 6.3], "log10_prefactor": 20.7}, {"step": "N(CH3)2* → CH3NCH2* + H*", "times": "9", "rev-vdW-DF2": [-0.18, 1.07, 3.3, 5.1, 6.4], "r²SCAN+rVV10": [-0.17, 1.13, 4.6, 6.0], "optB88-vdW": [-0.26, 1.03, 3.8, 5.5, 6.7], "RPBE": [-0.09, 1.1, 3.1, 4.9, 6.2], "bonds_at_the_saddle": "C–H 2.08 Å", "log10_prefactor": 14.5}, {"step": "CH3NCH2* → CH3NCH2(g)", "times": "9", "rev-vdW-DF2": [2.53, 2.53, -8.2, -3.7, -0.5], "r²SCAN+rVV10": [2.68, 2.68, -9.8, -5.0, -1.6], "optB88-vdW": [2.59, 2.59, -9.0, -4.3, -1.0], "RPBE": [1.76, 1.76, -0.1, 3.0, 5.2], "log10_prefactor": 18.5}, {"step": "2 H* → H2*", "times": "9/2", "rev-vdW-DF2": [0.8, 1.05, 2.4, 4.2, 5.6], "r²SCAN+rVV10": [0.92, 1.19, 0.9, 3.0, 4.5], "optB88-vdW": [0.87, 1.13, 1.5, 3.5, 5.0], "RPBE": [0.73, 1.05, 2.3, 4.2, 5.6], "bonds_at_the_saddle": "H–H 0.92 Å", "log10_prefactor": 13.4}, {"step": "H2* → H2(g)", "times": "9/2", "rev-vdW-DF2": [0.05, 0.05, 11.5, 11.4, 11.3], "r²SCAN+rVV10": [0.05, 0.05, 11.5, 11.4, 11.3], "optB88-vdW": [0.06, 0.06, 11.3, 11.3, 11.2], "RPBE": [-0.01, 0.0, 12.1, 11.9, 11.8], "log10_prefactor": 11.8}, {"step": "Ni* → Ni(s)", "times": "3", "reaction_energy_eV": {"rev-vdW-DF2": 0.06, "r²SCAN+rVV10": -0.2, "optB88-vdW": 0.13, "RPBE": 0.2}}, {"step": "3 Ni(s) + Al* → Ni3Al(s)", "reaction_energy_eV": {"rev-vdW-DF2": -1.67, "r²SCAN+rVV10": -1.68, "optB88-vdW": -1.59, "RPBE": -1.57}}]}]}, "competing_reactions": {"fastest_steps_of_each_reactant_and_ligand": {"NiCl2*": [{"step": "NiCl2* → NiCl* + Cl*", "values": "as above"}, {"step": "Al(N(CH3)2)2* + NiCl2* → Al(N(CH3)2)2Cl* + NiCl*", "rev-vdW-DF2": [-0.59, 0.57, 6.2, 7.3, 8.0], "r²SCAN+rVV10": [-0.49, 0.76, 4.2, 5.6, 6.6], "optB88-vdW": [-0.69, 0.53, 6.7, 7.7, 8.4], "RPBE": [-0.59, 0.73, 4.5, 5.9, 6.8], "bonds_at_the_saddle": "Ni–Cl 2.38 Å, Al–Cl 2.77 Å", "log10_prefactor": 12.3}, {"step": "NiCl2* + Al* → AlCl* + NiCl*", "note": "Its top is the highest of several saddles.", "rev-vdW-DF2": [0.08, 0.78, 4.4, 5.8, 6.9], "r²SCAN+rVV10": [0.18, 0.93, 2.8, 4.5, 5.8], "optB88-vdW": [0.07, 0.77, 4.5, 5.9, 6.9], "RPBE": [-0.17, 0.84, 3.7, 5.3, 6.4], "bonds_at_the_saddle": "Ni–Cl 2.16 Å, Cl–Al 3.46 Å", "log10_prefactor": 12.7}, {"step": "NiCl2* → NiCl2(g)", "rev-vdW-DF2": [5.51, 5.51, -41.1, -31.1, -24.0], "r²SCAN+rVV10": [5.36, 5.36, -39.6, -29.8, -22.9], "optB88-vdW": [5.55, 5.55, -41.6, -31.4, -24.3], "RPBE": [4.56, 4.56, -31.0, -22.7, -16.9], "log10_prefactor": 17.4}], "Al(N(CH3)2)3*": [{"step": "Al(N(CH3)2)3* → Al(N(CH3)2)2* + N(CH3)2*", "values": "as above"}, {"step": "Al(N(CH3)2)3* + NiCl2* → Al(N(CH3)2)3Cl* + NiCl*", "rev-vdW-DF2": [0.11, 1.15, -1.0, 1.2], "r²SCAN+rVV10": [0.12, 1.26, -2.2, 0.2, 1.9], "optB88-vdW": [0.12, 1.17, -1.2, 1.0, 2.6], "RPBE": [0.57, 1.43, -3.9, -1.2, 0.7], "bonds_at_the_saddle": "Ni–Cl 4.12 Å, Al–Cl 2.68 Å", "log10_prefactor": 11.3}, {"step": "Al(N(CH3)2)3* → Al(N(CH3)2)3(g)", "rev-vdW-DF2": [3.16, 3.16, -13.7, -8.0, -4.0], "r²SCAN+rVV10": [3.33, 3.33, -15.5, -9.5, -5.3], "optB88-vdW": [3.27, 3.27, -14.9, -9.0, -4.9], "RPBE": [1.57, 1.57, 3.2, 5.9, 7.9], "log10_prefactor": 19.8}], "H2*": [{"step": "H2* → H2(g)", "values": "as above"}, {"step": "H2* → 2 H*", "rev-vdW-DF2": [-0.8, 0.24, 8.2, 8.4, 8.6], "r²SCAN+rVV10": [-0.92, 0.27, 7.9, 8.2, 8.4], "optB88-vdW": [-0.87, 0.26, 8.0, 8.3, 8.5], "RPBE": [-0.73, 0.32, 7.3, 7.7, 8.0], "bonds_at_the_saddle": "H–H 0.92 Å", "log10_prefactor": 10.6}, {"step": "H2* + Cl* → HCl* + H*", "rev-vdW-DF2": [1.42, 1.42, -4.8, -2.3, -0.6], "r²SCAN+rVV10": [1.46, 1.46, -5.1, -2.6, -0.8], "optB88-vdW": [1.46, 1.46, -5.2, -1.0], "RPBE": [1.41, 1.42, -5.1, -2.6, -0.9], "bonds_at_the_saddle": "H–H 1.30 Å, H–Cl 1.41 Å", "log10_prefactor": 10.2}], "N(CH3)2*": [{"step": "N(CH3)2* → CH3NCH2* + H*", "values": "as above"}]}, "the_precursor_alone": {"about": "One dose and purge of the precursor on the clean face at 400 °C, in rev-vdW-DF2's simulation.", "gases_given_off_less_taken_up_per_nm2": {"NiCl2(g)": -31, "Cl2(g)": 16, "AlCl3(g)": 5.8, "[NiCl2]2(g)": -0.11}, "left_on_each_nm2": {"Ni*": 12, "NiCl2*": 3.7, "AlCl3*": 1.8, "Cl*": 0.48}, "doubt": "For its gases to leave at 400 °C, the model's crowding has to weaken their binding: Cl2's by at least 3.7 eV. On a real face they may stay, or react in another way.", "one_of_its_routes": "NiCl2(g) → Ni(s) + Cl2(g)", "steps": [{"step": "NiCl2(g) → NiCl2*", "rev-vdW-DF2": [-5.51, 0.0, 3.4, 3.8, 3.8], "r²SCAN+rVV10": [-5.36, 0.0, 3.2, 3.8, 3.8], "optB88-vdW": [-5.55, 0.0, 3.5, 3.8, 3.8], "RPBE": [-4.56, 0.0, 3.9, 3.8, 3.8]}, {"step": "NiCl2* → NiCl* + Cl*", "values": "as above"}, {"step": "NiCl* → Ni* + Cl*", "values": "as above"}, {"step": "2 Cl* → Cl2(g)", "note": "No minimum was found for Cl2*, whose pieces stand for it.", "rev-vdW-DF2": [5.87, 5.87, -46.6, -35.9, -28.3], "r²SCAN+rVV10": [6.28, 6.28, -51.1, -39.5, -31.5], "optB88-vdW": [5.97, 5.97, -47.7, -36.8, -29.1], "RPBE": [5.38, 5.38, -41.5, -31.6, -24.7], "log10_prefactor": 15.7}, {"step": "Ni* → Ni(s)", "values": "as above"}]}, "by_thermodynamics": {"about": "Each reactant's most favourable overall reaction by itself or with the film, whatever its rate, among the calculated solids and this network's gases, by rev-vdW-DF2's free energy at 300 °C.", "NiCl2": {"reaction": "5/3 Ni2Al3(s) + NiCl2(g) → 2/3 AlCl3(s) + 13/3 NiAl(s)", "electronic energy, and free energy at 200, 300 and 400 °C with each gas at 1 bar, in eV": {"rev-vdW-DF2": [-4.76, -3.83, -3.65, -3.47], "r²SCAN+rVV10": [-4.65, -3.72, -3.53, -3.35], "optB88-vdW": [-4.7, -3.77, -3.58, -3.4], "RPBE": [-3.49, -2.56, -2.38, -2.2]}, "agreement": "The functionals agree on the sign at 300 °C, where they differ by up to 1.27 eV, or 39% of its mean size."}, "Al(N(CH3)2)3": {"reaction": "4 Ni2Al3(s) + [Al(N(CH3)2)3]2(g) → 8 NiAl(s) + 6 AlN(s) + 3 C(s) + 9 CH4(g)", "electronic energy, and free energy at 200, 300 and 400 °C with each gas at 1 bar, in eV": {"rev-vdW-DF2": [-16.7, -22.25, -23.23, -24.19], "r²SCAN+rVV10": [-18.12, -23.66, -24.64, -25.6], "optB88-vdW": [-17.19, -22.74, -23.72, -24.68], "RPBE": [-16.14, -21.69, -22.67, -23.63]}, "agreement": "The functionals agree on the sign at 300 °C, where they differ by up to 1.97 eV, or 8% of its mean size."}, "H2": "none"}, "decomposition_in_the_gas": {"method": "Single points in Gaussian bases in our DFT code, on PBE0-D3(BJ) structures, for the single steps that a search with the learned potential OrbMol-v2 found likeliest. Saddles have transition-state theory's rates, and bonds that break without one a ceiling, from rejoining at every collision. The rates are for 10 Pa of the vapour in 100 Pa of N2, and are forward ones alone, so less is lost where the products rejoin. Surfaces, chains and routes of several steps aren't counted, and can be far faster. Against 5 measured rates of silanes' and aluminium alkyls' eliminations at high pressure, the rates were off by a mean factor of 18.1 in ωB97M-V, 19.8 in PBE0-D3(BJ) and 86.0 in r²SCAN-D4. As free-energy barriers, in ωB97M-V, 8 differences between them of over 0.2 eV (0.68 on average) were 29% off, and 100% had the right sign. So ωB97M-V missed our pass mark (tenfold, with differences under 50% off and 85% right in sign). No transition metal's rate was checked, nor the slowing at low pressure. These rates aren't in the simulation.", "NiCl2": {"fastest_at_400_°C": "NiCl2 → NiCl + Cl", "doubts": ["These are the rates of the route through single NiCl2 alone, and neither the vapour's rate nor a ceiling on it: at 300 °C it's mostly oligomers, which may decompose far faster by themselves."], "log10 of the calculated channels' forward rate per second at 200, 300 and 400 °C": {"ωB97M-V": [-29.8, -21.9, -16.8], "PBE0-D3(BJ)": [-31.4, -23.2, -17.9], "r²SCAN-D4": [-35.1, -26.2, -20.6], "ωB97M(2)": [-28.6, -20.9, -16.0], "CCSD(T)": [-32.5, -24.1, -18.7]}, "notes_on_the_results": {"doubts": ["The splitting of Ni2Cl4 isn't counted as decomposition. In ωB97M-V, under 0.1% of the formula units in 10 Pa are single NiCl2 at 100 °C, and 96.7% at 400 °C. The total lacks their reactions with each other, and the oligomers' own channels."]}}, "Al(N(CH3)2)3": {"fastest_at_400_°C": "Al(N(CH3)2)3 → AlH(N(CH3)2)2 + CH3NCH2", "doubts": ["These are the rates of the route through single Al(N(CH3)2)3 alone, and neither the vapour's rate nor a ceiling on it: at 300 °C it's mostly oligomers, which may decompose far faster by themselves.", "Some of these results are doubtful; see the notes after them."], "log10 of the calculated channels' forward rate per second at 200, 300 and 400 °C": {"ωB97M-V": [-10.5, -5.0, -1.2], "PBE0-D3(BJ)": [-4.3, -0.5], "r²SCAN-D4": [-8.3, -3.2, 0.4], "ωB97M(2)": [-10.5, -5.0, -1.2], "CCSD(T)": [-10.8, -5.3]}, "notes_on_the_results": {"doubts": ["The splitting of Al2(N(CH3)2)6 isn't counted as decomposition. In ωB97M-V, under 0.1% of the formula units in 10 Pa are single Al(N(CH3)2)3 at 100 °C, and 16.8% at 400 °C. The total lacks their reactions with each other, and the oligomers' own channels."]}}, "H2": {"fastest_at_400_°C": "H2 → 2 H", "log10 of a ceiling on the calculated channels' forward rate per second at 200, 300 and 400 °C": {"ωB97M-V": [-39.8, -31.6, -25.8], "PBE0-D3(BJ)": [-38.0, -30.1, -24.5], "r²SCAN-D4": [-39.4, -31.3, -25.6], "ωB97M(2)": [-39.8, -31.6, -25.8], "CCSD(T)": [-40.2, -31.9, -26.1]}}}}, "simulated_growth": {"about": "Simulated every 25 °C. Growth is the metal's atoms a nm² in the last cycle, and counts from 0.15. It's unlimited, as in chemical vapour deposition, if it's over 30 or if a dose of the precursor by itself still deposits over a quarter as much after 200 to 1,900 s of it, on the shared steps, which lack any traps or routes that this cycle's add. That deposit may then still be changing, by tenfold or more. What one reactant deposits otherwise is named at about that share, and etching is a net loss of the metal. Such rates assume an endless supply of gas. Self-limited growth needn't be saturated, since the cycle may clear the residues that stop a reactant by itself. A window is where growth is self-limited, the metal's share of the deposit is within 9 at.% of the film's, the precursor doesn't go on depositing with its residues, and no foreign solid is named. One is named only if it's favoured at the end of every dose (in unlimited growth, of the precursor's), among the elements and the incomplete set of compounds, nearly all binary, that were calculated. The face also has to hold over one atom a nm² of each of its foreign elements, even if only in whole ligands, so a solid may be favoured within a window too. Of several, the one that gains most for each of its atoms is named, though another may be more stable. Where the cycles swing, and no solid passes that test in all of them, one that passes it in over half of them is named. All four functionals put every checked deposition from a halide, a carbonyl or RuO4 too far uphill, by about half of its enthalpy's mean size, so a lack of growth, or etching, may be false even where they agree.", "doubt": "For this halide the functionals may err downhill. rev-vdW-DF2's enthalpy of NiCl2(g) → Ni(s) + Cl2(g) at 25 °C is 0.29 eV, 63% under CCSD(T)'s 0.78 (which uses the metal's measured sublimation), and optB88-vdW's is near it. So their growth, above all by the precursor alone, may be false or begin too cold. Any metal from the precursor by itself grows at this compound face's rates, though it would soon cover the face, so such growth may be false. In rev-vdW-DF2 NiCl2's dose is over 10,000 times its vapour pressure at 50 to 275 °C, so it would probably just condense there. The model doesn't let it, so any growth there may be false. At 400 °C in RPBE the cycles don't settle, but swing, and their mean is given. Such swings need the model's uniform layer, and may not be real.", "rev-vdW-DF2": {"outcomes": {"50 to 125 °C": "no growth of Ni2Al3", "150 °C": "no growth of Ni2Al3, with solid C favoured", "175 °C": "self-limited growth, off the film's composition", "200 to 300 °C": "self-limited growth, off the film's composition, with solid C favoured", "325 to 400 °C": "unlimited growth, off the film's composition, with solid C favoured", "425 to 450 °C": "unlimited growth, off the film's composition, with solid C favoured; a dose converts or removes nearly all of the main solid within reach, so the amounts may depend on that assumed depth", "475 to 500 °C": "unlimited growth, off the film's composition, with solid C favoured; a dose converts or removes nearly all of the main solid within reach, so the amounts may depend on that assumed depth; the co-reactant by itself, from the clean face, goes on depositing its own metal", "525 °C": "unlimited growth, off the film's composition, with solid C favoured; a dose converts or removes nearly all of the main solid within reach, so the amounts may depend on that assumed depth", "550 °C": "unlimited growth, off the film's composition, with solid C favoured", "575 to 650 °C": "unlimited growth, off the film's composition"}, "°C": [100, 150, 200, 250, 300, 350, 400], "Ni in a cycle": [0, 0, 1.6, 2.8, 4.1, 9.0, 20], "Al in a cycle": [0, -0.008, 0, 0.69, 1.5, 0.41, 7.3], "Ni from the precursor alone": [0, 0.0065, 0.22, 0.39, 0.94, 7.4, 15], "atoms from Al(N(CH3)2)3 alone, in one dose after a long exposure of the clean face": [0, 0, 0, 0, 0, 0.02, 0.4], "still_changing_in_the_last_cycle": "325, 450 to 475 and 550 °C", "at_150_°C_where_the_cycles_give_no_growth": {"left_on_each_nm2": {"Ni*": 9.4, "NiCl2*": 4.8, "N*": 4.4, "Al(N(CH3)2)3Cl*": 0.76}, "most_limiting_step": "None was found within a few cycles, but making 2 Cl* → Cl2(g) ten times faster both ways helps later. Over the last 20 of 200 more cycles the mean growth is 0.059 with that haste, and 0.018 without. No other step was followed so long."}}, "r²SCAN+rVV10": {"outcomes": {"50 to 125 °C": "no growth of Ni2Al3", "150 °C": "no growth of Ni2Al3, with solid NiCl2 favoured", "175 °C": "no growth of Ni2Al3, with solid C favoured", "200 to 225 °C": "no growth of Ni2Al3, with solid AlN favoured", "250 to 350 °C": "self-limited growth, off the film's composition, with solid C favoured", "375 to 425 °C": "self-limited growth, off the film's composition", "450 to 575 °C": "growth, off the film's composition; the co-reactant by itself, from the clean face, goes on depositing its own metal", "600 to 650 °C": "self-limited growth, off the film's composition"}, "°C": [100, 150, 200, 250, 300, 350, 400], "Ni in a cycle": [0, 0.009, 0, 2.4, 2.3, 1.8, 0.25], "Al in a cycle": [0, -0.0066, 0, 0.05, 0.22, 0, 0], "Ni from the precursor alone": [0, 0, -0.029, -0.013, 0.01, 0, 0], "still_changing_in_the_last_cycle": "175, 350 and 600 to 625 °C", "where_the_layer_swings_from_cycle_to_cycle_so_that_the_last_ones'_mean_is_given": "575 °C", "at_225_°C_where_the_cycles_give_no_growth": {"left_on_each_nm2": {"Ni*": 6.5, "N*": 4.4, "NiCl2*": 4.2, "Cl*": 0.38}, "most_limiting_step": "Al(N(CH3)2)3Cl* → Al(N(CH3)2)2Cl* + N(CH3)2*, in the dose and purge of Al(N(CH3)2)3. Its barrier on the bare face is 0.61 eV. Made ten times faster both ways, it raises the growth a few cycles later from 0.086 to 0.66, the most of 9 tried that pile up no residue. Over the last 20 of 200 more cycles the mean growth is 0.66 with that haste, and 0.086 without."}}, "optB88-vdW": {"outcomes": {"50 to 125 °C": "no growth of Ni2Al3", "150 to 175 °C": "no growth of Ni2Al3, with solid C favoured", "200 to 300 °C": "self-limited growth, off the film's composition, with solid C favoured", "325 °C": "self-limited growth, off the film's composition, with solid C favoured; a dose converts or removes nearly all of the main solid within reach, so the amounts may depend on that assumed depth", "350 to 400 °C": "unlimited growth, off the film's composition, with solid C favoured", "425 to 475 °C": "unlimited growth, off the film's composition, with solid C favoured; a dose converts or removes nearly all of the main solid within reach, so the amounts may depend on that assumed depth", "500 °C": "unlimited growth, off the film's composition, with solid C favoured; a dose converts or removes nearly all of the main solid within reach, so the amounts may depend on that assumed depth; the co-reactant by itself, from the clean face, goes on depositing its own metal", "525 °C": "unlimited growth, off the film's composition, with solid C favoured; a dose converts or removes nearly all of the main solid within reach, so the amounts may depend on that assumed depth", "550 to 600 °C": "unlimited growth, off the film's composition, with solid C favoured", "625 to 650 °C": "unlimited growth, off the film's composition"}, "°C": [100, 150, 200, 250, 300, 350, 400], "Ni in a cycle": [0, 0, 1.8, 2.6, 4.0, 4.0, 8.0], "Al in a cycle": [0, 0, 0.018, 0.47, 1.5, 0.83], "Ni from the precursor alone": [0, -0.028, 0.057, 0.1, 0.33, 2.3], "still_changing_in_the_last_cycle": "150, 325, 375 to 400 and 475 to 525 °C", "earlier_cycles_that_did_grow_where_the_last_doesn't,_if_ten_or_more": {"175 °C": 20}, "at_175_°C_where_the_cycles_give_no_growth": {"left_on_each_nm2": {"Ni*": 12, "NiCl2*": 4.4, "N*": 4.2, "Al(N(CH3)2)3Cl*": 0.93}, "most_limiting_step": "2 Cl* → Cl2(g), in the dose and purge of NiCl2. Its barrier on the bare face is 5.97 eV. Made ten times faster both ways, it raises the growth a few cycles later from 0.032 to 0.15, the most of 13 tried that pile up no residue. Over the last 20 of 200 more cycles the mean growth is 0.15 with that haste, and 0.032 without."}}, "RPBE": {"outcomes": {"50 to 125 °C": "no growth of Ni2Al3", "150 °C": "no growth of Ni2Al3, with solid AlN favoured", "175 to 225 °C": "self-limited growth, off the film's composition, with solid C favoured", "250 to 300 °C": "self-limited growth, off the film's composition, with solid C favoured; a dose converts or removes nearly all of the main solid within reach, so the amounts may depend on that assumed depth", "325 to 375 °C": "self-limited growth, with solid C favoured; a dose converts or removes nearly all of the main solid within reach, so the amounts may depend on that assumed depth", "425 °C": "self-limited growth, off the film's composition", "450 to 525 °C": "growth, off the film's composition; the co-reactant by itself, from the clean face, goes on depositing its own metal", "550 to 650 °C": "self-limited growth, off the film's composition"}, "°C": [100, 150, 200, 250, 300, 350, 400], "Ni in a cycle": [0, 0, 2.4, 9.5, 11, 16, 4.2], "Al in a cycle": [-0.0073, 0, 2.4, 9.5, 11, 25, 4.2], "Ni from the precursor alone": [-0.011, 0, 0, 0, 0, 0, 0], "still_changing_in_the_last_cycle": "125 °C", "earlier_cycles_that_did_grow_where_the_last_doesn't,_if_ten_or_more": {"125 °C": 49}, "where_the_layer_swings_from_cycle_to_cycle_so_that_the_last_ones'_mean_is_given": "175 and 400 °C", "at_150_°C_where_the_cycles_give_no_growth": {"left_on_each_nm2": {"Ni*": 12, "N*": 4.2, "NiCl2*": 4.0, "CH*": 0.62}, "most_limiting_step": "The face is still slowly filling with Cl, of which the doses remove less than they bring."}}, "rev-vdW-DF2, if every adsorbate crowds every other": {"50 °C": "no growth of Ni2Al3, with solid AlCl3 favoured", "75 to 175 °C": "no growth of Ni2Al3", "200 to 300 °C": "unlimited growth, off the film's composition, with solid NiCl2 favoured", "325 to 475 °C": "unlimited growth, off the film's composition", "500 to 525 °C": "unlimited growth, off the film's composition; the co-reactant by itself, from the clean face, goes on depositing its own metal", "550 to 650 °C": "unlimited growth, off the film's composition"}, "rev-vdW-DF2, if a metal atom can join or leave the film with one halogen, as at a kink": {"50 °C": "no growth of Ni2Al3, with solid AlCl3 favoured", "75 to 100 °C": "no growth of Ni2Al3", "125 °C": "no growth of Ni2Al3, with solid NiCl2 favoured", "150 °C": "no growth of Ni2Al3, with solid C favoured", "175 °C": "self-limited growth, off the film's composition", "200 to 225 °C": "self-limited growth, off the film's composition, with solid C favoured", "250 to 400 °C": "unlimited growth, off the film's composition, with solid C favoured", "425 to 450 °C": "unlimited growth, off the film's composition, with solid C favoured; a dose converts or removes nearly all of the main solid within reach, so the amounts may depend on that assumed depth", "475 to 500 °C": "unlimited growth, off the film's composition, with solid C favoured; a dose converts or removes nearly all of the main solid within reach, so the amounts may depend on that assumed depth; the co-reactant by itself, from the clean face, goes on depositing its own metal", "525 °C": "unlimited growth, off the film's composition, with solid C favoured; a dose converts or removes nearly all of the main solid within reach, so the amounts may depend on that assumed depth", "550 °C": "unlimited growth, off the film's composition, with solid C favoured", "575 to 650 °C": "unlimited growth, off the film's composition"}}, "one_simulated_cycle": {"about": "Cycle 100 of rev-vdW-DF2's simulation at 250 °C, on each nm². Only the largest amounts are given.", "doses": [{"dose": "NiCl2", "gases_given_off_less_taken_up": {"NiCl2(g)": -1.5, "[NiCl2]2(g)": -0.66, "C2H4(g)": 0.072, "Cl2(g)": 0.016, "H2(g)": 0.01, "CH3NCH2(g)": 0.0098}, "left_after_its_purge": {"Ni*": 12, "CH*": 4.1, "NiCl2*": 1.9, "N*": 1.1, "Al(N(CH3)2)3Cl*": 1.0, "Cl*": 0.74}, "change_in_solids": {"Ni(s)": 0.89}}, {"dose": "Al(N(CH3)2)3", "gases_given_off_less_taken_up": {"CH3NCH2(g)": 6.7, "Al(N(CH3)2)2Cl(g)": 5.5, "[Al(N(CH3)2)3]2(g)": -3.0, "Al(N(CH3)2)3(g)": -0.21, "HCN(g)": 0.15, "HN(CH3)2(g)": 0.019}, "left_after_its_purge": {"Ni*": 12, "CH*": 4.2, "Al(N(CH3)2)3*": 1.3, "N*": 1.1, "CH2*": 0.077}, "change_in_solids": {"Ni(s)": 0.64, "Ni3Al(s)": 0.42}}, {"dose": "H2", "gases_given_off_less_taken_up": {"CH3NCH2(g)": 0.8, "H2(g)": 0.36}, "left_after_its_purge": {"Ni*": 12, "CH*": 4.1, "N*": 1.1, "Al(N(CH3)2)3*": 1.0, "CH2*": 0.14}, "change_in_solids": {"Ni(s)": -0.8, "Ni3Al(s)": 0.27}}]}, "simulated_window_up_to_400_°C": {"rev-vdW-DF2": "none", "r²SCAN+rVV10": "none", "optB88-vdW": "none", "RPBE": "none", "agreement": "No functional has one.", "rev-vdW-DF2, if every adsorbate crowds every other": "none", "rev-vdW-DF2, if a metal atom can join or leave the film with one halogen, as at a kink": "none", "self-limited growth, without the window's other conditions": {"rev-vdW-DF2": "175 to 300 °C", "r²SCAN+rVV10": "250 to 400 °C", "optB88-vdW": "200 to 325 °C", "RPBE": "175 to 400 °C"}}}